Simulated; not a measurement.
{"formula": "GaCr5S8", "space_group": "Cm", "property": "electronic permittivity and Born charges", "method": {"name": "HSE06 perturbation theory, with the ions held, on the structure from r²SCAN, in its magnetic order", "program": "dft", "known_error": "In our tests of HSE06 on 15 magnetic insulators, beside four in which it gave no value or didn't finish, the electronic permittivity was typically 6% from the measured one, and no crystal's mean error was much over 10%, except in two compounds of Eu, whose values were 20 and 51% too high."}, "notes": ["The indices and the reflectance, at normal incidence, hold well below the gap and above the vibrations, and the polarisability is by Clausius and Mossotti's relation. A single permittivity is a mean over directions, and the single index and the reflectance follow from the mean electronic permittivity. The principal indices are listed lowest first, and the birefringence is their spread.", "Tensors have x along a and y in the plane of a and b, and a Born tensor is that of the atom at its site's listed position, with a row for each direction of the field. An element's sites are numbered in the structure's order.", "The remaining notes are on the crystal's structure and ground state.", "r²SCAN can choose the wrong magnetic order, or give one to a crystal that really has none."], "caution": "Some of these results are doubtful; see the notes after them.", "structure": {"cell": {"a": 17.942, "b": 3.461, "c": 8.553, "beta": 105.23}, "sites": [["Ga", "2a", 0, 0, 0], ["Cr", "2a", 0.1194, 0, 0.4373], ["Cr", "2a", 0.1629, 0, 0.793], ["Cr", "2a", 0.455, 0, 0.4566], ["Cr", "2a", 0.7523, 0, 0.12], ["Cr", "2a", 0.8043, 0, 0.4829], ["S", "2a", 0.0339, 0, 0.6059], ["S", "2a", 0.2219, 0, 0.3024], ["S", "2a", 0.2874, 0, 0.9673], ["S", "2a", 0.3752, 0, 0.6387], ["S", "2a", 0.5442, 0, 0.2832], ["S", "2a", 0.6254, 0, 0.947], ["S", "2a", 0.6985, 0, 0.6174], ["S", "2a", 0.8823, 0, 0.2986]], "relaxed_in": "r²SCAN", "starting_structure": "a guess, made by putting other elements into another crystal's structure, and relaxing or resizing it with learned potentials"}, "values": {"electronic_permittivity": 8.86, "refractive_index": 2.98, "principal_refractive_indices": [2.851, 2.941, 3.131], "birefringence": 0.28, "reflectance_below_the_gap": 0.247, "electronic_polarisability_Å3_per_formula_unit": 44.3, "electronic_permittivity_tensor": [[8.22, 0, 0.2], [0, 9.8, 0], [0.2, 0, 8.56]], "born_charges_e": [{"site": "Ga", "mean": 2.31, "tensor": [[1.95, 0, -0.39], [0, 2.34, 0], [-0.37, 0, 2.64]]}, {"site": "Cr1", "mean": 2.46, "tensor": [[2.44, 0, -0.2], [0, 3.21, 0], [0.33, 0, 1.73]]}, {"site": "Cr2", "mean": 2.69, "tensor": [[1.31, 0, 0.03], [0, 3.05, 0], [0.41, 0, 3.71]]}, {"site": "Cr3", "mean": 2.38, "tensor": [[3.29, 0, 0.2], [0, 2.66, 0], [-0.05, 0, 1.18]]}, {"site": "Cr4", "mean": 2.35, "tensor": [[1.29, 0, 0.63], [0, 2.69, 0], [0.39, 0, 3.08]]}, {"site": "Cr5", "mean": 2.36, "tensor": [[2.77, 0, 0.08], [0, 2.94, 0], [0, 0, 1.36]]}, {"site": "S1", "mean": -1.79, "tensor": [[-2.29, 0, -0.63], [0, -1.29, 0], [-0.67, 0, -1.78]]}, {"site": "S2", "mean": -2.12, "tensor": [[-1.52, 0, 0.24], [0, -2.87, 0], [0.45, 0, -1.98]]}, {"site": "S3", "mean": -1.43, "tensor": [[-0.87, 0, -0.29], [0, -1.76, 0], [-0.33, 0, -1.68]]}, {"site": "S4", "mean": -1.47, "tensor": [[-1.62, 0, -0.14], [0, -1.83, 0], [-0.14, 0, -0.97]]}, {"site": "S5", "mean": -2.0, "tensor": [[-1.33, 0, 0.34], [0, -2.65, 0], [-0.25, 0, -2.04]]}, {"site": "S6", "mean": -1.92, "tensor": [[-1.71, 0, 0.21], [0, -2.41, 0], [0.36, 0, -1.64]]}, {"site": "S7", "mean": -2.15, "tensor": [[-1.34, 0, 0.59], [0, -2.98, 0], [0.48, 0, -2.13]]}, {"site": "S8", "mean": -1.66, "tensor": [[-2.37, 0, -0.67], [0, -1.11, 0], [-0.59, 0, -1.49]]}]}, "ground_state": {"method": "r²SCAN", "program": "dft", "energy_above_hull_meV_per_atom": 65, "magnetic_order": "ferrimagnetic"}, "notes_on_the_results": {"notes": ["Where the gap without exact exchange is narrow or closed, as it is here, HSE06's electronic permittivity can be far off.", "The structure's stability wasn't tested in HSE06. In r²SCAN a vibration at Γ is imaginary, at 50i cm⁻¹.", "The remaining notes are on the crystal's structure and ground state.", "The crystal's relaxation moved far from the starting structure.", "The crystal's relaxation began in space group C2/m with 14 atoms in the primitive cell, and didn't keep that symmetry.", "The crystal lies 65 meV per atom above another structure of this formula, one built by analogy with a form of CuGaCr₄S₈, in space group F-43m.", "Without a U, the gap in r²SCAN of a compound with moments on an open d shell can be several times too narrow."]}, "run_times": {"this_property": ["HSE06 single point (14 atoms, 40 k-points, spin-polarised): 2.3 min on 16 vCPUs (Intel Xeon).", "HSE06 DFPT permittivity and Born charges with their ground state (14 atoms, 40 k-points, further k-points of its own for the field's response, spin-polarised): 17 min on 32 vCPUs (Intel Xeon).", "Together these used 9.6 vCPU-hours."]}}